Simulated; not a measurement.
{"formula": "NaUO2(AsO4)", "space_group": "P-1", "property": "electric field gradients and quadrupole couplings", "method": {"name": "r²SCAN", "program": "dft", "known_error": "In our tests on 74 crystals, 83 quadrupole couplings of various elements lay typically 10% from the measured ones, and within 25% four times in five, though small ones can be far off."}, "notes": ["The gradients are for atoms at rest. Vzz is the tensor's principal value of largest size. A coupling is the size of eQVzz/h, for the isotope's tabulated quadrupole moment Q (Stone, IAEA, INDC(NDS)-0833, 2021). A site's number counts its element's sites in the structure's order. The gradients are calculated with harder PAW data than usual, which can change the gradients at elements other than U by about a tenth.", "Spin–orbit coupling is left out, which can move the gradients at and beside U. In our tests it moved some heavy elements' by next to nothing, and Bi's in Bi₂Se₃ by over half.", "The remaining notes are on the crystal's structure and ground state.", "Where empty 5f levels set the gap, that in r²SCAN can be far narrower than a hybrid functional's, and we haven't tested it against measurement.", "With spin–orbit coupling a gap in r²SCAN is usually too narrow, so it needn't be nearer the real one than the gap without."], "caution": "Some of these results are doubtful; see the notes after them.", "values": {"sites": {"Na": {"Vzz_1e21_V_per_m2": 0.72, "asymmetry": 0.42, "isotope": "23Na", "quadrupole_coupling_size_MHz": 1.81, "highest_NQR_line_MHz": 0.931}, "U1": {"Vzz_1e21_V_per_m2": 91.8, "asymmetry": 0.05, "Vzz_axis": "towards a neighbouring O"}, "U2": {"Vzz_1e21_V_per_m2": 86.2, "asymmetry": 0.27, "Vzz_axis": "towards a neighbouring O"}, "As": {"Vzz_1e21_V_per_m2": -2.27, "asymmetry": 0.86, "isotope": "75As", "quadrupole_coupling_size_MHz": 17.0, "highest_NQR_line_MHz": 9.52}, "O1": {"Vzz_1e21_V_per_m2": 1.15, "asymmetry": 0.37, "isotope": "17O", "quadrupole_coupling_size_MHz": 0.712, "highest_NQR_line_MHz": 0.208}, "O2": {"Vzz_1e21_V_per_m2": 0.82, "asymmetry": 0.64, "isotope": "17O", "quadrupole_coupling_size_MHz": 0.505, "highest_NQR_line_MHz": 0.142}, "O3": {"Vzz_1e21_V_per_m2": 12.2, "asymmetry": 0.15, "isotope": "17O", "quadrupole_coupling_size_MHz": 7.52, "highest_NQR_line_MHz": 2.25}, "O4": {"Vzz_1e21_V_per_m2": 12.4, "asymmetry": 0.14, "isotope": "17O", "quadrupole_coupling_size_MHz": 7.65, "highest_NQR_line_MHz": 2.29}, "O5": {"Vzz_1e21_V_per_m2": 13.0, "asymmetry": 0.34, "isotope": "17O", "quadrupole_coupling_size_MHz": 8.08, "highest_NQR_line_MHz": 2.37}, "O6": {"Vzz_1e21_V_per_m2": 12.8, "asymmetry": 0.23, "isotope": "17O", "quadrupole_coupling_size_MHz": 7.92, "highest_NQR_line_MHz": 2.35}}}, "structure": {"cell": {"a": 5.377, "b": 5.748, "c": 9.693, "alpha": 92.5, "beta": 98.39, "gamma": 103.12}, "sites": [["Na", "2i", 0.0785, 0.4779, 0.7942], ["U", "1a", 0, 0, 0], ["U", "1h", 0.5, 0.5, 0.5], ["As", "2i", 0.4407, 0.026, 0.7366], ["O", "2i", 0.1873, 0.4368, 0.3929], ["O", "2i", 0.1806, 0.3094, 0.018], ["O", "2i", 0.2547, 0.8984, 0.8528], ["O", "2i", 0.2477, 0.885, 0.1835], ["O", "2i", 0.3407, 0.2638, 0.6745], ["O", "2i", 0.4035, 0.8104, 0.608]], "relaxed_in": "r²SCAN", "starting_structure": "a guess, made by putting other elements into another crystal's structure, and relaxing or resizing it with learned potentials"}, "ground_state": {"method": "r²SCAN", "program": "dft", "energy_above_hull_meV_per_atom": 0, "magnetic_order": "none"}, "notes_on_the_results": {"notes": ["Where the asymmetry is near 1, Vzz's sign and axis say little."]}, "run_times": {"this_property": ["r²SCAN single point with electric field gradients (18 atoms, 140 k-points, 800 eV cutoff): 25 s on 16 vCPUs (AMD EPYC)."]}}